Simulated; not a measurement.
{"fragment": "CH3NHC", "formula": "C2H4N", "face": "δ-Ni₂Si(100)", "about": "Part of a network of reactions for the thermal atomic layer deposition of Ni2Si on itself. The slab was cut from the crystal at rev-vdW-DF2's lattice (a = 5.016, b = 3.715, c = 7.040 Å), and is 6.9 Å thick, with its lowest 44% of atoms held and Ni outermost. In rev-vdW-DF2 it had the lowest surface energy, by only 1 to 3%, of 57 endings of 9 low-index faces that aren't polar, each in its smallest cell, at chemical potentials midway between those of the film's equilibria with its two neighbouring solids. In rev-vdW-DF2's tests of this slab with Cl, CO and an adatom, a finer k-mesh than the energies' moved an energy of adsorption by up to 0.007 eV (0.5%), a wider cell (where the site was the same) by 0.009 eV (0.7%), and more held layers by 0.07 eV (5.0%), where the percentages are of those energies' mean size. The film is taken to be this form of the crystal, though it may grow in another, or be amorphous.", "method": "Plane-wave PAW DFT. rev-vdW-DF2 made the structures and vibrations, from starts that learned potentials proposed, and r²SCAN+rVV10, optB88-vdW and RPBE are single points on those structures. optB88-vdW is close kin to rev-vdW-DF2, so their agreement shows little, and RPBE has no dispersion, so it binds large fragments too weakly. A star marks what is adsorbed. Each fragment is alone in its cell on a clean face, where a film that grows is crowded and rough. Energies are electronic, with no zero-point energy unless they say so. The slab is Ni48Si24, with its lowest 32 atoms held, in a cell of 1.05 nm² by 22.5 Å, with a dipole correction. Its k-mesh is 2×2 shifted for structures and 3×3 for energies, which are extrapolated from a Gaussian smearing of 0.2 eV. Each energy had a search for lower electronic states. rev-vdW-DF2's also tested for a magnet, and the other methods have spin only where it found one. Free molecules and solids were relaxed in rev-vdW-DF2 too, in cells and meshes of their own, and each method has one cutoff for them and the slab. Atoms count as bonded within 1.22 times the sum of their covalent radii plus 0.1 Å, and hollows of different stacking aren't told apart. Wavenumbers are with the slab held still, so by the reduced mass the stretch of a bond to one of its atoms is too low, by up to about half where that atom is much the lighter.", "search": "The learned potential PET-MAD relaxed 112 starts, which were made by docking it at random sites. It then tried 64 changes to the lowest. Another learned potential relaxed 144 more starts. DFT relaxed 5 of the proposed structures.", "known_errors": ["Against 9 binding energies of H, O and small molecules on Ru, Rh and Ir, derived from measurements, the mean absolute error was 0.33 eV (29% of the mean size) in rev-vdW-DF2, 0.49 (43%) in r²SCAN+rVV10, 0.33 (29%) in optB88-vdW and 0.29 (25%) in RPBE. In rev-vdW-DF2, all of them were too strong. RPBE's error is mostly that of NH₃ and two alkanes, which it binds too weakly or not at all. In rev-vdW-DF2, 7 differences between them of over 0.2 eV (0.61 on average) were 25% off, and 100% had the right sign. So rev-vdW-DF2 missed our pass mark (0.2 eV and 25%, with differences under 50% off and 85% right in sign). Trends between faces are barely tested. No measured case had a halogen, a precursor or a large ligand, or was on Mo or a compound.", "A random 75 early fragments were searched again, about three times as hard and from another seed. In rev-vdW-DF2 that found a state over 0.1 eV lower (3% of a mean formation energy) in 6 of them, by at most 0.8 eV. The larger ones among them had had about 50 to 65 starts on PET-MAD, where later ones have 112."], "formation_energy_eV": {"reaction": "2 CH4(g) + NH3(g) → CH3NHC* + 3.5 H2(g)", "rev-vdW-DF2": 2.4, "r²SCAN+rVV10": 2.55, "optB88-vdW": 2.48, "RPBE": 3.49, "range": "1.09 eV, 40% of their mean size (0.15 eV without RPBE)", "signs": "agree"}, "in_rev-vdW-DF2": {"bonded": "C to 3 Ni and 1 Si; N to 1 Ni", "bonds_to_the_slab_Å": {"C1–Ni(s)": [1.89, 1.97, 2.05], "C1–Si(s)": [1.91], "N2–Ni(s)": [2.03]}, "own_bonds_Å": {"C1–N2": 1.41, "N2–H3": 1.02, "N2–C4": 1.48, "C4–H5": 1.1, "C4–H6": 1.1, "C4–H7": 1.1}, "bader_charge_e": -0.82, "bader_charges_e": {"C1": -0.61, "N2": -1.01, "H3": 0.39, "C4": 0.32, "H5": 0.02, "H6": 0.04, "H7": 0.03}, "work_function_eV": {"clean": 4.95, "with_it": 4.04}, "d_band_centre_of_the_bonded_atoms_when_clean_eV": -1.52, "largest_move_of_a_slab_atom_Å": 0.3, "wavenumbers_cm-1": "78 108 173 229 307 385 499 526 783 947 1095 1102 1168 1376 1400 1432 1445 2935 3014 3043 3360", "poses_and_their_eV_above_it_on_the_structures_mesh": [["C to 3 Ni and 1 Si; N to 1 Ni", 0.0], ["C to 2 Ni", 0.04], ["C to 2 Ni", 0.06], ["C to 1 Ni and 1 Si", 0.06]], "structure_Å": "C1 0.00 0.00 0.51; N2 -0.67 0.35 1.70; H3 -1.23 -0.42 2.09; C4 0.04 1.13 2.73; H5 0.80 0.51 3.23; H6 0.53 1.99 2.24; H7 -0.69 1.50 3.46; Ni(s) -0.80 -0.82 -1.20; Si(s) 0.90 0.97 -0.87; Ni(s) 1.24 -1.34 0.03; Ni(s) -1.47 1.23 0.05"}, "run_times": ["a search for a fragment's poses with the learned potential PET-MAD (79 atoms): 460 s on 16 vCPUs (AMD EPYC).", "relaxations with a learned potential, and not DFT (79 atoms): 30 s on one shared H100.", "rev-vdW-DF2 relaxation of a slab, 6 runs (72 to 79 atoms): 23 to 534 s each on 16 vCPUs (AMD EPYC, Intel Xeon).", "rev-vdW-DF2 single point on a slab, with a search for lower electronic states, 3 runs (72 to 79 atoms): 21 to 200 s each on 16 vCPUs (AMD EPYC).", "r²SCAN+rVV10 single point on a slab, with a search for lower electronic states, 2 runs (72 to 79 atoms): 89 to 282 s each on 16 vCPUs (AMD EPYC, Intel Xeon).", "optB88-vdW single point on a slab, with a search for lower electronic states, 2 runs (72 to 79 atoms): 32 to 42 s each on 16 vCPUs (AMD EPYC).", "RPBE single point on a slab, with a search for lower electronic states, 2 runs (72 to 79 atoms): 26 to 46 s each on 16 vCPUs (AMD EPYC, Intel Xeon).", "rev-vdW-DF2 force constants of an adsorbate by finite differences in the DFT code, 2 runs (79 atoms): 381 to 990 s each on 16 vCPUs (AMD EPYC, Intel Xeon)."]}